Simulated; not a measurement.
{"formula": "BS2", "space_group": "P2_1/c", "property": "orbital make-up of the electronic states", "method": {"name": "r²SCAN+rVV10, with Löwdin's projections of the states", "program": "our DFT code", "known_error": "In our tests on 61 crystals, our DFT code and VASP agreed within 0.05 eV on a centre and 1 point on a share nine times in ten, but another choice of orbitals often changes a share by 10 to 60% of itself, and typically moves a centre by 0.1 eV, or by 0.3 for an early metal's d and 0.7 for a metal's p."}, "notes": ["Our DFT code projects the states on free atoms' orbitals, made orthogonal by Löwdin's method, and our own script averages over energy, so counts and shares are approximate.", "A shell's centre is the mean energy of the middle 80% of its filled states, over all its element's atoms, and its marks are the means around their 10% and 90% points. Its count includes its share of the bonds, so a formally empty shell has one too.", "Energies are from the valence-band top, and states are counted down to −17 eV. A shell may have gaps between its marks, so its centre is a mean and needn't be a level. Weight in a distant band can pull a mark far out, and the centre too.", "The shares of the highest filled and the lowest empty state are means over any states that are degenerate with them. Those within 0.3 eV can differ, since a flatter band nearby can outweigh that state.", "The rest of the states lies in shells that aren't named, such as most elements' outer s, or in no orbital, as between the atoms.", "The remaining notes are on the crystal's structure and ground state.", "The gap in r²SCAN+rVV10 is typically 20 to 30% too narrow, by our tests."], "values": {"filled_shells": {"B 2p": {"electrons_per_atom": 2.3, "centre_eV": null, "lower_mark_eV": null, "upper_mark_eV": -1.8}, "S 3p": {"electrons_per_atom": 4.2, "centre_eV": -3.38, "lower_mark_eV": -7.6, "upper_mark_eV": -0.9}}, "shares_within_0.3_eV_of_the_valence_band_top_percent": {"S 3p": 95, "B 2p": 4, "the rest": 1}, "shares_within_0.3_eV_of_the_conduction_band_bottom_percent": {"S 3p": 59, "B 2p": 25, "the rest": 16}, "shares_of_the_highest_filled_state_percent": {"S 3p": 97, "B 2p": 2, "the rest": 1}, "shares_of_the_lowest_empty_state_percent": {"B 2p": 51, "S 3p": 39, "the rest": 10}}, "structure": {"cell": {"a": 6.805, "b": 10.544, "c": 7.682, "beta": 117.67}, "sites": [["B", "4e", 0.02, 0.1344, 0.2516], ["B", "4e", 0.1728, 0.6334, 0.7655], ["S", "4e", 0.0832, 0.1977, 0.759], ["S", "4e", 0.2451, 0.5857, 0.2752], ["S", "4e", 0.245, 0.0329, 0.2728], ["S", "4e", 0.3886, 0.7393, 0.7845]], "relaxed_in": "r²SCAN+rVV10", "starting_structure": "a calculated one from the Materials Cloud three-dimensional crystals database, as copied in the data set Massive Atomic Diversity"}, "ground_state": {"method": "r²SCAN+rVV10", "program": "our DFT code", "energy_above_hull_meV_per_atom": 0, "magnetic_order": "none"}, "notes_on_the_results": {"notes": ["Part of B 2p lies far down, among the s bands, which pull its lower mark down to −14.1 eV, and can pull its centre too, which comes out at −6.31 eV, so neither is given as a value."]}, "run_times": {"this_property": ["Our DFT code, r²SCAN+rVV10 single point with density of states (24 atoms, 48 k-points, 432-point k-mesh for the density of states): 43 s on 16 vCPUs (AMD EPYC)."]}}